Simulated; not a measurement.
{"formula": "InIr2Te3", "space_group": "P-3m1", "property": "electric field gradients and quadrupole couplings", "method": {"name": "r²SCAN+rVV10", "program": "dft", "known_error": "These runs use's own PAW data, which differ from the ground state's."}, "notes": ["The gradients are for atoms at rest. Vzz is the tensor's principal value of largest size. A coupling is the size of eQVzz/h, for the isotope's tabulated quadrupole moment Q (Stone, IAEA, INDC(NDS)-0833, 2021). A site's number counts its element's sites in the structure's order.", "Spin–orbit coupling is left out, which can move the gradients at and beside In, Ir and Te. In our tests it moved some heavy elements' by next to nothing, and Bi's in Bi₂Se₃ by over half."], "caution": "Some of these results are doubtful; see the notes after them.", "structure": {"cell": {"a": 7.739, "c": 5.512}, "sites": [["In", "2d", "1/3", "2/3", 0.2866], ["Ir", "1a", 0, 0, 0], ["Ir", "3e", 0.5, 0, 0], ["Te", "6i", 0.1706, 0.8294, 0.7465]], "relaxed_in": "r²SCAN+rVV10", "starting_structure": "a calculated one from the Alexandria database"}, "values": {"sites": {"In": {"Vzz_1e21_V_per_m2": -0.06, "asymmetry": 0.0, "isotope": "115In", "quadrupole_coupling_size_MHz": 1.03, "highest_NQR_line_MHz": 0.172}, "Ir1": {"Vzz_1e21_V_per_m2": 3.3, "asymmetry": 0.0, "Vzz_axis": "along c", "isotope": "191Ir", "quadrupole_coupling_size_MHz": 65.2, "highest_NQR_line_MHz": 32.6}, "Ir2": {"Vzz_1e21_V_per_m2": 24.1, "asymmetry": 0.41, "Vzz_axis": "towards a neighbouring In", "isotope": "191Ir", "quadrupole_coupling_size_MHz": 475, "highest_NQR_line_MHz": 244}, "Te": {"Vzz_1e21_V_per_m2": -8.44, "asymmetry": 0.73}}}, "ground_state": {"method": "r²SCAN+rVV10", "program": "dft", "energy_above_hull_meV_per_atom": 112, "magnetic_order": "none"}, "notes_on_the_results": {"notes": ["By Löwdin's projections in the DFT code, Ir1's d orbitals hold 8.14 electrons, and dxy + dx²−y² − (dxz + dyz)/2 − dz² is +0.04, with z along the axis of Vzz; Ir2's d orbitals hold 8.22 electrons, and dxy + dx²−y² − (dxz + dyz)/2 − dz² is −0.23, with z along the axis of Vzz. These counts move charge from anions to cations, so they compare only between sites with like neighbours, and to about 0.03 electron. A positive imbalance makes Vzz more positive, but uneven p orbitals, which aren't counted, often outweigh it.", "The gradient at Ir1 and Ir2 is less sure than the known error says.", "At In and Te, a coarser mesh of k-points may change the gradient by up to a quarter, or by 0.04 × 10²¹ V/m² where it is small."]}, "run_times": {"this_property": ["r²SCAN+rVV10 single point with electric field gradients (12 atoms, 900 k-points): 56 s on 4 vCPUs (Intel Xeon).", "r²SCAN+rVV10 single point with electric field gradients on a coarser k-mesh as a check (12 atoms, 432 k-points): 41 s on 4 vCPUs (Intel Xeon).", "r²SCAN+rVV10 single point (12 atoms, 432 k-points): 38 s on 16 vCPUs (Intel Xeon).", "Together these used 17 vCPU-minutes."]}}